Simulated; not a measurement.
{"formula": "CoPd", "space_group": "R-3m", "property": "magnetic moments under pressure", "method": {"name": "r²SCAN, from cells of slightly less and more volume with the shape and atoms relaxed, at 0 K", "program": "dft", "known_error": "In our tests of r²SCAN on three strongly magnetic metals, the net moment's fall with pressure was within 12% of the measured one in two of them, but three times too small in YFe₂, and in 29 crystals whose d ln m/d ln V was 1 or more, another meta-GGA found no magnetic order in half, and typically differed by a factor of two in the rest."}, "notes": ["The remaining notes are on the crystal's structure and ground state.", "r²SCAN puts the magnetic metals Cr, Fe and Co too low in energy beside many of their compounds, so one that has been made can seem unstable, most of all where that element is among its competing phases.", "r²SCAN can give a metal moments that are too large, or that the real one lacks, and can choose the wrong order."], "caution": "Some of these results are doubtful; see the notes after them.", "values": {"log_moment_slope_with_log_volume": 0.19, "hydrostatic_bulk_modulus_GPa": 193}, "structure": {"cell": {"a": 2.658, "c": 12.847}, "sites": [["Co", "3a", 0, 0, 0], ["Pd", "3b", 0, 0, 0.5]], "relaxed_in": "r²SCAN", "starting_structure": "a calculated one from the Materials Project"}, "ground_state": {"method": "r²SCAN", "program": "dft", "energy_above_hull_meV_per_atom": 128, "magnetic_order": "ferromagnetic"}, "notes_on_the_results": {"notes": ["With 2% less and more volume (steps of 0.02 in ln V), and the shape and atoms relaxed, in the same magnetic order, the pressure changes by +4.08 and −3.62 GPa, which is a bulk modulus of 193 GPa. Each 1% of volume changes a by 0.33% and c by 0.33%.", "The integral of the spin density's size, which is 1.31 μB per atom, changes by −0.41% when squeezed and by +0.34% when stretched, so d ln m/d ln V is 0.19. The net moment changes by −0.007 and +0.007 μB per formula unit.", "Its elastic constants didn't settle whether the structure is mechanically stable, and these results are for it with its symmetry kept.", "The remaining notes are on the crystal's structure and ground state.", "Another structure of this formula, one built by analogy with a form of CoPt, in space group P4/mmm, lies 50 meV per atom below the crystal."]}, "run_times": {"this_property": ["r²SCAN relaxation in a fixed cell, 5 runs (2 atoms, 8,788 k-points, spin-polarised, 1 step): 12 to 16 s each on 16 vCPUs (AMD EPYC), summing to 69 s."]}}